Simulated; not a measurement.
{"formula": "LaCu2Sn", "space_group": "P6_3/mmc", "property": "plasma frequency and Fermi velocity", "method": {"name": "r²SCAN", "program": "The DFT code and BoltzTraP2 26.3.1", "known_error": "In our tests on 28 metals, its plasma frequencies missed the measured ones by 13% in the median and were mostly too high, most of all in the magnets Fe and FeSn, at 1.7 and 2.6 times the measured."}, "notes": ["BoltzTraP2 interpolated the bands from 680 irreducible k-points. The sums over the Fermi surface are at 300 K, without spin–orbit coupling. The plasma frequency is Drude's, unscreened. All electrons are taken to have one mean free path λ, which isn't calculated. Correlations that make electrons heavier are left out."], "values": {"plasma_frequency_eV": 3.89, "rms_fermi_velocity_1e5_m_per_s": 3.59, "resistivity_times_mean_free_path_1e-16_ohm_m2": 14.0, "lowest_plasma_frequency_eV": 3.08, "highest_plasma_frequency_eV": 4.23, "resistivity_times_mean_free_path_along_best_axis_1e-16_ohm_m2": 12.7, "resistivity_times_mean_free_path_along_worst_axis_1e-16_ohm_m2": 17.9}, "structure": {"cell": {"a": 4.494, "c": 9.525}, "sites": [["La", "2c", "1/3", "2/3", 0.25], ["Cu", "4f", "1/3", "2/3", 0.5823], ["Sn", "2a", 0, 0, 0]], "relaxed_in": "r²SCAN", "starting_structure": "a calculated one from the Alexandria database"}, "ground_state": {"method": "r²SCAN", "program": "dft", "energy_above_hull_meV_per_atom": 107, "magnetic_order": "none"}, "notes_on_the_results": {"notes": ["The plasma frequency is 4.23 eV in the ab plane and 3.08 along c, with a root mean square of 3.89. On their own k-mesh, these sums have 0.93 states per eV and atom at the Fermi level.", "The resistivity times λ is 12.7 × 10⁻¹⁶ Ω m² in the ab plane and 17.9 along c, with a harmonic mean of 14.0."]}, "run_times": {"this_property": ["r²SCAN single point with band energies, 2 runs (8 atoms, 324 k-points): 18 s (bands at 48 k-points) and 26 s (bands at 108 k-points) on 4 vCPUs (Intel Xeon).", "r²SCAN single point with band energies, 5 runs (8 atoms, 324 k-points): from 12 s to 18 s (both of those: bands at 320 k-points) on 16 vCPUs, summing to 73 s.", "BoltzTraP2, band interpolation and Boltzmann transport, 4 runs (8 atoms): from 4 s (7 bands, 108 irreducible k-points) to 12 s (7 bands, 680 irreducible k-points) on 4 vCPUs (AMD EPYC), summing to 29 s.", "Together these used 24 vCPU-minutes."]}}